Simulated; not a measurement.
{"material": "amorphous SiO₂/largely crystalline HfO₂ with an oxide layer of 75% V and 25% Nb", "family": "dipole layers between amorphous silica and largely crystalline hafnia", "design": {"dopant": "V", "codopant": "Nb", "share": 25}, "added_cations_1e14_per_cm2": {"Nb": 1.81, "V": 5.44}, "method": "Learned potentials made this structure. NEP89 quenched the two films, and PET-MAD relaxed them, and then, with every mass set to 25 u, melted the middle of the stack at 5000 K, held it at 3200 K for 4.5 ps, cooled it to 1400 K in 9 ps and then to 100 K, and relaxed it. r²SCAN at 500 eV (PAW, Γ point, dipole correction) then relaxed it for up to 12 steps, towards 0.12 eV/Å. Atoms tagged 0 stayed where the potentials put them, and those tagged 2 moved as one body. The undoped stacks' and crystalline oxides' values were calculated beforehand in the DFT code, with the same PAW files. A threshold shift is the vacuum step of a blank, which is the same stack with a layer of HfO₂, less this stack's.", "check_against_measurements": "This method missed its check: for six elements, differences between mean shifts were 0.32 V off, where 0.25 was allowed and predicting no change gives 0.44. That supports a large change's direction, and not its size. The other quantities are unchecked. No measured shift was compared for Nb. No measured shift was compared for V.", "limits": "There is no silicon channel, gate metal or fixed charge, and the layer was put at the interface by hand. The potentials have no explicit long-range electrostatics. PET-MAD's energies favour large dipoles more than r²SCAN's do, so it probably exaggerates differences between layers. The slab's free faces can set its gap. The melt's height is fixed by an assumed volume for each oxide, which the added thickness mostly repeats.", "note": "This is one small glass. Its step scatters from glass to glass by 0.6 to 1.2 V, depending on the layer, so only the mean of many is a prediction. A state's shares are as the DFT code divides it among the atoms, and another division would give other shares.", "zero_of_the_shifts": "The blank only adds HfO₂ to HfO₂, which should shift nothing, yet its vacuum step lies 0.26 ± 0.05 V from that of the stack with no layer, for an unknown cause. So the zero of these shifts is unsure by about that much, and those from the blank were mostly more negative than the measured ones.", "threshold_shift_of_all_cells_V": {"mean": -0.271, "standard_error": 0.072, "cells": 125, "mean_from_the_stack_with_no_layer": -0.012}, "r2SCAN": {"vacuum_step_hafnia_less_silica_eV": -1.197, "slab_gap_eV": 2.295, "highest_filled_state_shares": {"O": 0.96, "Si": 0.0, "Hf": 0.04, "V": 0.0, "Nb": 0.0}, "lowest_empty_state_shares": {"O": 0.27, "Si": 0.0, "Hf": 0.04, "V": 0.68, "Nb": 0.01}, "threshold_shift_V": -0.709, "largest_force_left_eV_per_angstrom": 0.697, "dopants": {"Nb": {"effective_coordination_number": 4.68, "oxygen_bond_angstrom": 1.901, "share_of_its_oxygens_on_Si": 0.3, "share_of_its_oxygens_on_Hf": 0.3}, "V": {"effective_coordination_number": 3.73, "oxygen_bond_angstrom": 1.703, "share_of_its_oxygens_on_Si": 0.21, "share_of_its_oxygens_on_Hf": 0.54}}, "Si_O_Si_bridges": 41, "oxygens_on_one_Si": 14, "O_O_bonds": 0}, "structure_from_the_learned_potentials": {"cell_angstrom": [10.5, 10.5, 30.0], "elements": "O O O O O Si O Si O O O O Si O Si O Si O Si O O O O Si O Si Si Si O Si O O O Si O Si Si O Si Si O O Si O O Si O Si O O O O O O O Si Si O O O O Si O O O O O O Si O O Si O Hf O O O O Hf Hf O O Hf O O Hf O O Hf O Hf O O O O O Hf O Hf O O O O O O O Hf O O O Hf Hf Hf O O Hf O Hf Hf O O O Hf Hf Hf O O O O O O Hf Hf Hf O O Hf O O O O O O Hf O O O O O O V V V V O O V O O O O O V O O Nb O Nb O O O O", "tags": "0001011101010110011000000001011011100000001011011100110001011111101111011222212112112211212122221211222212212112211212122211112221121112111112121111111111111111111111111111", "positions_angstrom": [[1.98, 3.914, 7.879], [7.871, 2.614, 7.996], [5.545, 5.747, 6.501], [5.001, 7.793, 10.206], [4.013, 0.08, 5.92], [1.647, 1.335, 12.059], [2.586, 6.826, 10.882], [1.04, 6.326, 11.048], [9.98, 6.447, 5.119], [6.087, 4.752, 10.26], [4.756, 4.007, 8.268], [6.763, 0.692, 12.087], [0.583, 4.335, 8.608], [6.577, 9.879, 9.942], [3.582, 8.085, 10.912], [0.914, 9.46, 8.858], [7.845, 2.907, 6.382], [0.495, 5.763, 12.45], [2.082, 10.415, 9.43], [8.814, 4.104, 5.86], [8.344, 1.584, 5.546], [6.611, 7.559, 8.178], [1.002, 4.284, 5.465], [5.262, 9.753, 6.537], [1.362, 9.98, 6.344], [8.335, 0.04, 6.068], [10.143, 5.045, 5.959], [7.624, 10.246, 13.086], [5.351, 8.254, 5.913], [6.277, 4.205, 13.546], [8.785, 0.69, 13.765], [2.798, 0.661, 8.172], [7.288, 5.034, 12.574], [6.865, 0.876, 10.478], [0.647, 2.533, 12.364], [9.176, 7.733, 5.757], [5.084, 4.227, 6.699], [10.095, 8.07, 7.054], [2.203, 3.553, 6.291], [0.196, 9.522, 7.409], [6.27, 3.27, 6.131], [4.989, 9.603, 8.124], [3.718, 3.287, 12.131], [9.394, 0.018, 7.324], [8.395, 1.345, 10.134], [5.161, 3.528, 9.738], [2.123, 1.965, 5.986], [5.576, 9.361, 15.412], [0.176, 7.693, 10.864], [5.872, 2.056, 9.933], [6.756, 10.362, 6.408], [8.835, 9.25, 5.14], [5.345, 7.152, 21.217], [3.746, 8.47, 12.507], [10.26, 2.956, 8.781], [2.582, 0.539, 6.573], [6.294, 7.138, 6.63], [3.072, 9.448, 10.244], [7.734, 7.048, 5.949], [9.641, 6.751, 16.388], [8.505, 3.958, 10.357], [7.494, 5.072, 10.964], [8.065, 6.552, 10.644], [3.76, 3.51, 10.527], [1.464, 0.935, 10.504], [10.331, 5.324, 7.562], [3.19, 1.764, 12.361], [0.82, 5.167, 9.952], [8.767, 2.708, 9.344], [5.225, 3.4, 12.65], [3.7, 4.014, 5.882], [5.853, 8.679, 9.129], [3.597, 3.469, 19.688], [1.856, 7.218, 23.354], [5.353, 0.535, 24.881], [0.105, 0.849, 23.055], [5.352, 3.342, 24.819], [10.07, 8.333, 19.136], [8.856, 1.968, 23.348], [3.559, 8.106, 20.683], [8.838, 6.928, 21.163], [1.853, 0.536, 24.876], [0.082, 6.656, 20.177], [1.533, 10.462, 13.013], [5.357, 8.596, 24.827], [5.356, 7.219, 23.358], [3.509, 0.613, 18.314], [8.801, 5.866, 18.938], [3.606, 9.884, 24.453], [1.744, 7.311, 21.222], [0.107, 9.886, 24.451], [7.461, 5.094, 16.617], [3.605, 0.85, 23.061], [8.856, 5.783, 24.878], [5.351, 5.782, 24.881], [7.109, 8.627, 22.876], [3.734, 1.372, 20.251], [0.105, 6.102, 23.059], [4.384, 4.569, 21.132], [1.785, 8.882, 16.957], [1.854, 5.782, 24.874], [3.605, 6.102, 23.058], [1.852, 3.343, 24.814], [7.105, 6.103, 23.066], [3.52, 5.981, 20.016], [3.599, 3.372, 22.864], [0.103, 4.632, 24.443], [7.173, 8.759, 19.622], [0.105, 8.623, 22.873], [8.857, 2.369, 21.225], [0.267, 2.884, 20.728], [3.601, 4.632, 24.445], [5.354, 1.968, 23.352], [0.795, 4.676, 20.126], [1.745, 7.891, 14.54], [7.107, 9.885, 24.457], [6.044, 1.295, 19.349], [1.854, 1.967, 23.345], [7.056, 2.742, 20.448], [1.858, 8.594, 24.822], [8.854, 3.344, 24.817], [0.1, 3.373, 22.86], [0.982, 4.177, 13.487], [2.587, 4.939, 18.525], [1.1, 6.91, 16.274], [9.913, 3.974, 17.197], [7.103, 3.376, 22.866], [7.105, 0.853, 23.067], [8.857, 8.595, 24.83], [5.17, 2.412, 21.316], [6.294, 4.667, 20.472], [7.103, 4.633, 24.45], [7.031, 6.634, 20.058], [5.742, 9.956, 18.786], [8.038, 3.052, 18.755], [8.86, 0.536, 24.878], [5.524, 6.063, 16.48], [4.081, 8.485, 18.584], [1.187, 6.387, 18.24], [5.923, 10.013, 16.834], [9.21, 10.187, 20.922], [3.614, 8.626, 22.871], [0.136, 1.655, 16.468], [8.856, 7.222, 23.359], [6.183, 6.611, 18.316], [8.581, 0.158, 18.289], [8.361, 9.022, 12.31], [8.028, 1.861, 16.204], [8.812, 8.875, 9.578], [2.074, 3.272, 17.49], [2.708, 9.533, 18.226], [8.868, 9.462, 19.565], [8.96, 8.057, 10.9], [8.568, 2.197, 14.648], [9.8, 3.36, 14.573], [1.915, 2.712, 14.868], [8.938, 5.401, 17.268], [1.964, 1.88, 21.188], [1.169, 5.082, 15.451], [7.196, 2.927, 14.014], [2.811, 4.394, 12.82], [5.647, 5.008, 14.752], [1.023, 3.144, 16.176], [4.5, 10.012, 20.58], [0.108, 1.864, 19.076], [9.212, 1.908, 17.821], [2.013, 9.421, 19.72], [2.709, 9.254, 13.833], [6.638, 9.728, 14.256], [4.064, 9.904, 14.944], [3.662, 5.676, 17.056], [5.437, 7.769, 15.558]]}, "structure_after_r2SCAN": {"cell_angstrom": [10.5, 10.5, 30.0], "elements": "O O O O O Si O Si O O O O Si O Si O Si O Si O O O O Si O Si Si Si O Si O O O Si O Si Si O Si Si O O Si O O Si O Si O O O O O O O Si Si O O O O Si O O O O O O Si O O Si O Hf O O O O Hf Hf O O Hf O O Hf O O Hf O Hf O O O O O Hf O Hf O O O O O O O Hf O O O Hf Hf Hf O O Hf O Hf Hf O O O Hf Hf Hf O O O O O O Hf Hf Hf O O Hf O O O O O O Hf O O O O O O V V V V O O V O O O O O V O O Nb O Nb O O O O", "tags": "0001011101010110011000000001011011100000001011011100110001011111101111011222212112112211212122221211222212212112211212122211112221121112111112121111111111111111111111111111", "positions_angstrom": [[1.98, 3.914, 7.879], [7.871, 2.614, 7.996], [5.545, 5.747, 6.501], [5.084, 7.762, 10.207], [4.013, 0.08, 5.92], [1.89, 1.168, 12.16], [2.694, 6.732, 10.905], [1.162, 6.209, 11.12], [9.98, 6.447, 5.119], [6.137, 4.726, 10.285], [4.756, 4.007, 8.268], [6.903, 0.606, 12.106], [0.583, 4.335, 8.608], [6.649, 9.856, 9.914], [3.662, 8.012, 10.911], [0.914, 9.46, 8.858], [7.845, 2.907, 6.382], [0.8, 5.557, 12.538], [2.125, 10.36, 9.436], [8.814, 4.104, 5.86], [8.344, 1.584, 5.546], [6.611, 7.559, 8.178], [1.002, 4.284, 5.465], [5.262, 9.753, 6.537], [1.362, 9.98, 6.344], [8.335, 0.04, 6.068], [10.143, 5.045, 5.959], [7.799, 10.198, 13.113], [5.351, 8.254, 5.913], [6.465, 4.064, 13.701], [8.98, 0.649, 13.747], [2.798, 0.661, 8.172], [7.341, 4.952, 12.653], [6.949, 0.835, 10.49], [0.959, 2.393, 12.552], [9.176, 7.733, 5.757], [5.084, 4.227, 6.699], [10.095, 8.07, 7.054], [2.203, 3.553, 6.291], [0.196, 9.522, 7.409], [6.27, 3.27, 6.131], [4.989, 9.603, 8.124], [3.996, 3.086, 12.247], [9.394, 0.018, 7.324], [8.469, 1.292, 10.108], [5.224, 3.503, 9.734], [2.123, 1.965, 5.986], [5.904, 9.254, 15.543], [0.248, 7.558, 11.029], [5.959, 2.027, 9.944], [6.756, 10.362, 6.408], [8.835, 9.25, 5.14], [5.842, 6.937, 21.455], [3.902, 8.397, 12.497], [10.26, 2.956, 8.781], [2.582, 0.539, 6.573], [6.294, 7.138, 6.63], [3.097, 9.324, 10.193], [7.734, 7.048, 5.949], [10.344, 6.587, 16.574], [8.523, 3.88, 10.417], [7.529, 4.998, 11.039], [8.12, 6.475, 10.736], [3.912, 3.432, 10.66], [1.602, 0.837, 10.6], [10.331, 5.324, 7.562], [3.462, 1.554, 12.39], [0.839, 5.135, 9.966], [8.778, 2.682, 9.342], [5.501, 3.145, 12.798], [3.7, 4.014, 5.882], [5.875, 8.681, 9.119], [4.062, 3.288, 19.943], [2.347, 6.994, 23.601], [5.844, 0.311, 25.129], [0.596, 0.625, 23.302], [5.844, 3.118, 25.067], [10.547, 8.285, 19.473], [9.348, 1.744, 23.596], [4.073, 7.919, 20.94], [9.291, 6.657, 21.368], [2.344, 0.312, 25.124], [0.557, 6.536, 20.401], [1.77, 10.304, 13.124], [5.848, 8.372, 25.075], [5.848, 6.996, 23.605], [4.022, 0.417, 18.544], [9.214, 5.826, 19.012], [4.098, 9.66, 24.7], [2.236, 7.114, 21.461], [0.598, 9.662, 24.698], [7.937, 5.305, 16.585], [4.096, 0.626, 23.309], [9.347, 5.559, 25.126], [5.842, 5.558, 25.128], [7.601, 8.404, 23.124], [4.246, 1.182, 20.487], [0.596, 5.878, 23.306], [4.872, 4.371, 21.383], [2.378, 8.647, 17.184], [2.345, 5.558, 25.122], [4.096, 5.879, 23.306], [2.343, 3.119, 25.061], [7.596, 5.879, 23.313], [4.009, 5.79, 20.265], [4.09, 3.148, 23.111], [0.594, 4.408, 24.691], [7.581, 8.493, 19.696], [0.596, 8.399, 23.12], [9.346, 2.191, 21.47], [0.755, 2.692, 20.978], [4.093, 4.408, 24.692], [5.845, 1.744, 23.6], [1.279, 4.491, 20.353], [2.188, 7.72, 14.728], [7.598, 9.662, 24.704], [6.428, 1.192, 19.558], [2.345, 1.743, 23.593], [7.536, 2.55, 20.709], [2.35, 8.37, 25.07], [9.345, 3.12, 25.065], [0.592, 3.15, 23.108], [1.319, 4.032, 13.652], [2.985, 4.777, 18.842], [1.876, 6.638, 16.513], [10.252, 3.806, 17.331], [7.595, 3.153, 23.114], [7.597, 0.629, 23.315], [9.348, 8.371, 25.078], [5.658, 2.22, 21.579], [6.778, 4.46, 20.747], [7.595, 4.409, 24.697], [7.471, 6.403, 20.203], [6.228, 9.857, 18.928], [8.459, 2.932, 18.993], [9.351, 0.312, 25.126], [5.835, 5.925, 16.62], [4.639, 8.302, 18.823], [1.61, 6.238, 18.541], [6.267, 9.912, 16.96], [9.393, 9.996, 21.221], [4.105, 8.402, 23.119], [0.586, 1.51, 16.76], [9.348, 6.998, 23.606], [6.463, 6.177, 18.538], [8.858, 0.07, 18.592], [8.495, 8.949, 12.342], [8.492, 1.623, 16.357], [8.909, 8.764, 9.623], [2.528, 3.198, 17.672], [3.251, 9.321, 18.468], [9.232, 9.31, 19.806], [9.045, 7.957, 10.957], [8.861, 2.072, 14.783], [10.17, 3.125, 14.75], [2.29, 2.467, 15.054], [9.421, 5.361, 17.345], [2.447, 1.681, 21.42], [1.588, 4.844, 15.579], [7.502, 2.935, 14.281], [3.154, 4.177, 13.043], [5.805, 4.83, 14.934], [1.46, 2.982, 16.362], [5.022, 9.83, 20.802], [0.491, 1.682, 19.324], [9.628, 1.799, 18.047], [2.518, 9.185, 19.945], [2.999, 9.128, 13.937], [6.902, 9.658, 14.344], [4.387, 9.729, 15.04], [3.805, 5.748, 17.187], [5.845, 7.653, 15.757]]}, "run_times": ["melt and quench of 2 cells with the learned potential PET-MAD, 64 runs (172 atoms): 3,737 to 7,446 s each on 4 vCPUs (AMD EPYC, Intel Xeon).", "r²SCAN relaxation, 128 runs (172 atoms): 113 to 1,363 s each on 16 vCPUs (AMD EPYC, Intel Xeon).", "HSE06 single point, 4 runs (172 atoms): 660 to 1,230 s each on 16 vCPUs (AMD EPYC, Intel Xeon)."]}